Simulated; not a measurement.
{"formula": "CsLi(NH2)2", "space_group": "P6_222", "property": "shifts of the vibrations at Γ with pressure", "method": {"name": "harmonic modes at Γ, from force constants by perturbation theory in r²SCAN, in cells with 2% less and more volume, with the shape and atoms relaxed", "program": "The DFT code, with our own scripts for the modes and their slopes", "known_error": "In our tests on 14 insulators without moments, half of 62 measured slopes, all under 10 cm⁻¹ per GPa, were met within 0.4, and nine in ten within 1.1."}, "notes": ["A Grüneisen parameter is −d ln ν/d ln V, and a slope is that times the frequency over the bulk modulus, both at zero pressure and 0 K.", "Under 50 cm⁻¹ neither a Grüneisen parameter nor a slope counts as a value, since a small error in the forces can change them much.", "In our tests, two codes' Grüneisen parameters differed by up to 0.15 for lines above 170 cm⁻¹, and mostly by up to 0.4 for those from 90 to 150, and none under 90 was compared. For a line near 90 cm⁻¹ that pressure softens fast, they were −5.9 and −4.4.", "Polar modes are taken at their transverse frequencies.", "The remaining notes are on the crystal's structure and ground state.", "The gap in r²SCAN is typically 20 to 30% too narrow, by our tests."], "caution": "Some of these results are doubtful; see the notes after them.", "values": {"highest_mode_slope_cm-1_per_GPa": 12.2, "highest_mode_gruneisen_parameter": 0.07, "least_gruneisen_parameter_of_modes_from_50_cm-1": -1.9, "modes": [{"frequency_cm-1": 42, "symmetry": "B1", "allowed_in": "neither Raman nor infrared", "gruneisen_parameter": null, "slope_cm-1_per_GPa": null, "kinetic_energy_and_motion": "Cs 96%"}, {"frequency_cm-1": 45, "symmetry": "E1", "allowed_in": "Raman and infrared", "gruneisen_parameter": null, "slope_cm-1_per_GPa": null, "kinetic_energy_and_motion": "Cs 97%"}, {"frequency_cm-1": 45, "symmetry": "B2", "allowed_in": "neither Raman nor infrared", "gruneisen_parameter": null, "slope_cm-1_per_GPa": null, "kinetic_energy_and_motion": "Cs 99%"}, {"frequency_cm-1": 67, "symmetry": "E2", "allowed_in": "Raman", "gruneisen_parameter": 1.8, "slope_cm-1_per_GPa": 5.9, "kinetic_energy_and_motion": "Cs 100%"}, {"frequency_cm-1": 80, "symmetry": "E1", "allowed_in": "Raman and infrared", "gruneisen_parameter": 3.5, "slope_cm-1_per_GPa": 14.1, "kinetic_energy_and_motion": "N 61%, Cs 24%; shifts NH₂ groups"}, {"frequency_cm-1": 98, "symmetry": "A2", "allowed_in": "infrared", "gruneisen_parameter": 2.9, "slope_cm-1_per_GPa": 14.0, "kinetic_energy_and_motion": "N 65%, Cs 19%; shifts NH₂ groups"}, {"frequency_cm-1": 106, "symmetry": "B1", "allowed_in": "neither Raman nor infrared", "gruneisen_parameter": 2.6, "slope_cm-1_per_GPa": 13.7, "kinetic_energy_and_motion": "N 85%; shifts NH₂ groups"}, {"frequency_cm-1": 147, "symmetry": "A2", "allowed_in": "infrared", "gruneisen_parameter": 3.2, "slope_cm-1_per_GPa": 23.6, "kinetic_energy_and_motion": "N 87%; shifts NH₂ groups"}, {"frequency_cm-1": 147, "symmetry": "E1", "allowed_in": "Raman and infrared", "gruneisen_parameter": 0.2, "slope_cm-1_per_GPa": 1.2, "kinetic_energy_and_motion": "N 69%, H 17%; shifts NH₂ groups"}, {"frequency_cm-1": 183, "symmetry": "B2", "allowed_in": "neither Raman nor infrared", "gruneisen_parameter": 1.04, "slope_cm-1_per_GPa": 9.5, "kinetic_energy_and_motion": "N 80%; shifts NH₂ groups"}, {"frequency_cm-1": 186, "symmetry": "E1", "allowed_in": "Raman and infrared", "gruneisen_parameter": 0.2, "slope_cm-1_per_GPa": 1.9, "kinetic_energy_and_motion": "N 62%, H 37%; turns NH₂ groups"}, {"frequency_cm-1": 196, "symmetry": "E2", "allowed_in": "Raman", "gruneisen_parameter": 1.87, "slope_cm-1_per_GPa": 18.4, "kinetic_energy_and_motion": "N 89%; shifts NH₂ groups"}, {"frequency_cm-1": 224, "symmetry": "E1", "allowed_in": "Raman and infrared", "gruneisen_parameter": -0.47, "slope_cm-1_per_GPa": -5.3, "kinetic_energy_and_motion": "H 67%, N 31%; shifts NH₂ groups"}, {"frequency_cm-1": 226, "symmetry": "A2", "allowed_in": "infrared", "gruneisen_parameter": 0.27, "slope_cm-1_per_GPa": 3.1, "kinetic_energy_and_motion": "H 91%; turns NH₂ groups"}, {"frequency_cm-1": 252, "symmetry": "E2", "allowed_in": "Raman", "gruneisen_parameter": 0.79, "slope_cm-1_per_GPa": 9.9, "kinetic_energy_and_motion": "N 80%; shifts NH₂ groups"}, {"frequency_cm-1": 268, "symmetry": "B1", "allowed_in": "neither Raman nor infrared", "gruneisen_parameter": -0.26, "slope_cm-1_per_GPa": -3.5, "kinetic_energy_and_motion": "N 52%, H 43%"}, {"frequency_cm-1": 290, "symmetry": "B1", "allowed_in": "neither Raman nor infrared", "gruneisen_parameter": 0.15, "slope_cm-1_per_GPa": 2.1, "kinetic_energy_and_motion": "H 47%, N 29%, Li 24%"}, {"frequency_cm-1": 297, "symmetry": "B2", "allowed_in": "neither Raman nor infrared", "gruneisen_parameter": -1.9, "slope_cm-1_per_GPa": -28.2, "kinetic_energy_and_motion": "H 98%; turns NH₂ groups"}, {"frequency_cm-1": 309, "symmetry": "E1", "allowed_in": "Raman and infrared", "gruneisen_parameter": -0.25, "slope_cm-1_per_GPa": -3.8, "kinetic_energy_and_motion": "H 64%, Li 20%, N 16%; turns NH₂ groups"}, {"frequency_cm-1": 315, "symmetry": "E2", "allowed_in": "Raman", "gruneisen_parameter": 0.75, "slope_cm-1_per_GPa": 11.8, "kinetic_energy_and_motion": "N 83%, H 17%; shifts NH₂ groups"}, {"frequency_cm-1": 326, "symmetry": "A1", "allowed_in": "Raman", "gruneisen_parameter": 0.74, "slope_cm-1_per_GPa": 12.0, "kinetic_energy_and_motion": "N 88%; shifts NH₂ groups"}, {"frequency_cm-1": 337, "symmetry": "E2", "allowed_in": "Raman", "gruneisen_parameter": 0.29, "slope_cm-1_per_GPa": 4.8, "kinetic_energy_and_motion": "H 88%; turns NH₂ groups"}, {"frequency_cm-1": 344, "symmetry": "B1", "allowed_in": "neither Raman nor infrared", "gruneisen_parameter": 0.56, "slope_cm-1_per_GPa": 9.7, "kinetic_energy_and_motion": "H 59%, Li 22%, N 19%; turns NH₂ groups"}, {"frequency_cm-1": 366, "symmetry": "A2", "allowed_in": "infrared", "gruneisen_parameter": 0.86, "slope_cm-1_per_GPa": 15.7, "kinetic_energy_and_motion": "Li 77%"}, {"frequency_cm-1": 377, "symmetry": "E1", "allowed_in": "Raman and infrared", "gruneisen_parameter": 0.2, "slope_cm-1_per_GPa": 3.8, "kinetic_energy_and_motion": "H 46%, Li 45%"}, {"frequency_cm-1": 399, "symmetry": "B2", "allowed_in": "neither Raman nor infrared", "gruneisen_parameter": 0.5, "slope_cm-1_per_GPa": 9.9, "kinetic_energy_and_motion": "Li 91%"}, {"frequency_cm-1": 435, "symmetry": "E2", "allowed_in": "Raman", "gruneisen_parameter": 0.54, "slope_cm-1_per_GPa": 11.7, "kinetic_energy_and_motion": "Li 58%, H 30%"}, {"frequency_cm-1": 435, "symmetry": "E1", "allowed_in": "Raman and infrared", "gruneisen_parameter": 0.29, "slope_cm-1_per_GPa": 6.4, "kinetic_energy_and_motion": "Li 60%, H 33%"}, {"frequency_cm-1": 443, "symmetry": "A2", "allowed_in": "infrared", "gruneisen_parameter": 0.22, "slope_cm-1_per_GPa": 4.9, "kinetic_energy_and_motion": "H 95%; turns NH₂ groups"}, {"frequency_cm-1": 495, "symmetry": "E2", "allowed_in": "Raman", "gruneisen_parameter": 0.48, "slope_cm-1_per_GPa": 11.8, "kinetic_energy_and_motion": "H 95%; turns NH₂ groups"}, {"frequency_cm-1": 516, "symmetry": "B1", "allowed_in": "neither Raman nor infrared", "gruneisen_parameter": 0.3, "slope_cm-1_per_GPa": 7.8, "kinetic_energy_and_motion": "H 52%, Li 43%"}, {"frequency_cm-1": 544, "symmetry": "A1", "allowed_in": "Raman", "gruneisen_parameter": 0.39, "slope_cm-1_per_GPa": 10.5, "kinetic_energy_and_motion": "H 100%; turns NH₂ groups"}, {"frequency_cm-1": 551, "symmetry": "E2", "allowed_in": "Raman", "gruneisen_parameter": 0.39, "slope_cm-1_per_GPa": 10.7, "kinetic_energy_and_motion": "H 69%, Li 27%; turns NH₂ groups"}, {"frequency_cm-1": 552, "symmetry": "E1", "allowed_in": "Raman and infrared", "gruneisen_parameter": 0.18, "slope_cm-1_per_GPa": 4.9, "kinetic_energy_and_motion": "H 47%, Li 45%"}, {"frequency_cm-1": 1514, "symmetry": "E2", "allowed_in": "Raman", "gruneisen_parameter": 0.02, "slope_cm-1_per_GPa": 1.1, "kinetic_energy_and_motion": "H 92%; bends NH₂ groups"}, {"frequency_cm-1": 1522, "symmetry": "B2", "allowed_in": "neither Raman nor infrared", "gruneisen_parameter": 0.05, "slope_cm-1_per_GPa": 3.6, "kinetic_energy_and_motion": "H 92%; bends NH₂ groups"}, {"frequency_cm-1": 1546, "symmetry": "E1", "allowed_in": "Raman and infrared", "gruneisen_parameter": 0.05, "slope_cm-1_per_GPa": 4.1, "kinetic_energy_and_motion": "H 92%; bends NH₂ groups"}, {"frequency_cm-1": 1549, "symmetry": "A1", "allowed_in": "Raman", "gruneisen_parameter": 0.04, "slope_cm-1_per_GPa": 2.7, "kinetic_energy_and_motion": "H 93%; bends NH₂ groups"}, {"frequency_cm-1": 3402, "symmetry": "B2", "allowed_in": "neither Raman nor infrared", "gruneisen_parameter": 0.06, "slope_cm-1_per_GPa": 10.9, "kinetic_energy_and_motion": "H 96%; stretches N–H symmetrically"}, {"frequency_cm-1": 3404, "symmetry": "E1", "allowed_in": "Raman and infrared", "gruneisen_parameter": 0.06, "slope_cm-1_per_GPa": 11.0, "kinetic_energy_and_motion": "H 96%; stretches N–H symmetrically"}, {"frequency_cm-1": 3410, "symmetry": "E2", "allowed_in": "Raman", "gruneisen_parameter": 0.07, "slope_cm-1_per_GPa": 11.9, "kinetic_energy_and_motion": "H 96%; stretches N–H symmetrically"}, {"frequency_cm-1": 3414, "symmetry": "A1", "allowed_in": "Raman", "gruneisen_parameter": 0.07, "slope_cm-1_per_GPa": 12.3, "kinetic_energy_and_motion": "H 96%; stretches N–H symmetrically"}, {"frequency_cm-1": 3482, "symmetry": "E1", "allowed_in": "Raman and infrared", "gruneisen_parameter": 0.06, "slope_cm-1_per_GPa": 10.5, "kinetic_energy_and_motion": "H 92%; stretches N–H antisymmetrically"}, {"frequency_cm-1": 3487, "symmetry": "A2", "allowed_in": "infrared", "gruneisen_parameter": 0.07, "slope_cm-1_per_GPa": 11.8, "kinetic_energy_and_motion": "H 92%; stretches N–H antisymmetrically"}, {"frequency_cm-1": 3489, "symmetry": "B1", "allowed_in": "neither Raman nor infrared", "gruneisen_parameter": 0.06, "slope_cm-1_per_GPa": 10.5, "kinetic_energy_and_motion": "H 92%; stretches N–H antisymmetrically"}, {"frequency_cm-1": 3495, "symmetry": "E2", "allowed_in": "Raman", "gruneisen_parameter": 0.07, "slope_cm-1_per_GPa": 12.2, "kinetic_energy_and_motion": "H 92%; stretches N–H antisymmetrically"}], "bulk_modulus_GPa": 20, "percent_change_of_axes_for_1_percent_of_volume": {"a": 0.41, "c": 0.18}}, "structure": {"cell": {"a": 6.319, "c": 8.3}, "sites": [["Cs", "3c", 0.5, 0, 0], ["Li", "3b", 0, 0, 0.5], ["N", "6i", 0.1439, 0.2878, 0], ["H", "12k", 0.0957, 0.4039, 0.052]], "relaxed_in": "r²SCAN", "starting_structure": "a calculated one from the Materials Project"}, "ground_state": {"method": "r²SCAN", "program": "dft", "energy_above_hull_meV_per_atom": 0, "magnetic_order": "none"}, "notes_on_the_results": {"notes": ["Its harmonic spectrum, by frozen waves, leaves it unsettled whether any mode is imaginary. The lowest came out at 9i cm⁻¹ at A."]}, "run_times": {"this_property": ["r²SCAN relaxation in a fixed cell, 5 runs (24 atoms, 180 k-points): from 8 s (1 step) to 16 s (4 steps) on 16 vCPUs (AMD EPYC), summing to 61 s.", "r²SCAN DFPT Γ-point phonons with their ground state, 3 runs (24 atoms, 100 k-points): 21 to 43 s each on 16 vCPUs, summing to 1.8 min.", "Together these used 44 vCPU-minutes."]}}